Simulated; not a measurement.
{"formula": "Pd9Cu2Te", "space_group": "P4/mmm", "property": "band gap", "method": {"name": "HSE06, without phonons or spin–orbit coupling", "program": "dft", "known_error": "In our tests HSE06 left no gap in two magnets that are measured to have one of about 1 eV or more."}, "notes": ["The calculation keeps the crystal's symmetry, so it could miss a gap that needs orbitals or charges to order, or atoms to pair.", "Spin–orbit coupling, which is left out, can open a gap in a partly filled 4d or 5d shell."], "caution": "Some of these results are doubtful; see the notes after them.", "structure": {"cell": {"a": 3.952, "c": 11.508}, "sites": [["Pd", "1a", 0, 0, 0], ["Pd", "2e", 0, 0.5, 0.5], ["Pd", "2g", 0, 0, 0.3407], ["Pd", "4i", 0, 0.5, 0.1793], ["Cu", "2h", 0.5, 0.5, 0.3416], ["Te", "1c", 0.5, 0.5, 0]], "relaxed_in": "r²SCAN", "starting_structure": "a calculated one from the Alexandria database"}, "values": {"band_gap_eV": 0.0, "sizes_of_the_largest_moments_within_atomic_spheres_μB": {"Pd": 0.38}}, "ground_state": {"method": "r²SCAN", "program": "dft", "energy_above_hull_meV_per_atom": 50, "band_gap_eV": 0.0, "band_gap_with_spin_orbit_eV": 0.0, "magnetic_order": "ferromagnetic", "kind_of_order_is_decided_in_this_method": false}, "notes_on_the_results": {"notes": ["Neither spin has a gap at the Fermi level in HSE06.", "HSE06's run for the gap ends with other moments than the ground state's: the net moment per formula unit goes from 0.67 to 2.08 μB.", "The remaining notes are on the crystal's structure and ground state.", "The magnetic order is undecided, since the lowest states are too close to rank with confidence. DFT often gives a metal weak moments that the real one lacks, so this one's may not be real.", "Spin–orbit coupling takes the ground state's largest spin moment from 0.16 to 0.06 μB."]}, "run_times": {"this_property": ["HSE06 single point with band energies, 2 runs (12 atoms, 147 k-points, bands at 15 k-points, spin-polarised): 87 s to 3.7 min each on 16 vCPUs.", "PBEsol+U single point, 2 runs (12 atoms, 16 k-points, spin-polarised): 6 to 10 s each on 4 vCPUs (Intel Xeon).", "PBEsol+U search for the lowest filling of the orbitals (12 atoms, 16 k-points, spin-polarised, light settings): 65 s on 4 vCPUs (Intel Xeon).", "Together these used 88 vCPU-minutes."]}}